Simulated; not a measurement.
{"formula": "BaAsN", "space_group": "P-6m2", "property": "orbital make-up of the electronic states", "method": {"name": "r²SCAN+rVV10, with Löwdin's projections of the states", "program": "our DFT code", "known_error": "In our tests on 61 crystals, our DFT code and VASP agreed within 0.05 eV on a centre and 1 point on a share nine times in ten, but another choice of orbitals often changes a share by 10 to 60% of itself, and typically moves a centre by 0.1 eV, or by 0.3 for an early metal's d and 0.7 for a metal's p."}, "notes": ["Our DFT code projects the states on free atoms' orbitals, made orthogonal by Löwdin's method, and our own script averages over energy, so counts and shares are approximate.", "A shell's centre is the mean energy of the middle 80% of its filled states, over all its element's atoms, and its marks are the means around their 10% and 90% points. Its count includes its share of the bonds, so a formally empty shell has one too.", "What a shell has below the lowest energy that is counted, as in the 2s bands of N, O and F, is left out, so its count can be short.", "Energies are from the valence-band top, and states are counted down to −12 eV, or −17 for Ba 5p and As 4s. A shell may have gaps between its marks, so its centre is a mean and needn't be a level. Weight in a distant band can pull a mark far out, and the centre too.", "The shares of the highest filled and the lowest empty state are means over any states that are degenerate with them. Those within 0.3 eV can differ, since a flatter band nearby can outweigh that state.", "The rest of the states lies in shells that aren't named, such as most elements' outer s, or in no orbital, as between the atoms. Most metals' empty p shells aren't projected on, so their neighbours' counts and shares take in part of that weight.", "The empty d shell of Ba is projected on for the shares, and not for the counts.", "The d shell of Ba is wide enough to take in part of the neighbours' states, so its weight in the filled states can be too high.", "These states are calculated without spin–orbit coupling, which would split Ba 5p."], "caution": "The crystal's structure or ground state is in some doubt; see the notes after the results.", "values": {"filled_shells": {"Ba 5p": {"electrons_per_atom": 6.0, "centre_eV": -13.72, "lower_mark_eV": -14.3, "upper_mark_eV": -11.6}, "As 4s": {"electrons_per_atom": 1.8, "centre_eV": -10.0, "lower_mark_eV": -12.6, "upper_mark_eV": -8.1}, "As 4p": {"electrons_per_atom": 4.1, "centre_eV": -1.95, "lower_mark_eV": -3.4, "upper_mark_eV": -0.6}, "N 2p": {"electrons_per_atom": 3.2, "centre_eV": -7.99, "lower_mark_eV": -9.8, "upper_mark_eV": -3.6}}, "shares_within_0.3_eV_of_the_valence_band_top_percent": {"As 4p": 84, "Ba 5d": 8, "N 2p": 3, "the rest": 6}, "shares_within_0.3_eV_of_the_conduction_band_bottom_percent": {"N 2p": 64, "Ba 5d": 21, "As 4p": 9, "As 4s": 2, "the rest": 4}, "shares_of_the_highest_filled_state_percent": {"As 4p": 94, "N 2p": 1, "the rest": 5}, "shares_of_the_lowest_empty_state_percent": {"N 2p": 65, "Ba 5d": 25, "As 4s": 8, "the rest": 1}}, "structure": {"cell": {"a": 5.246, "c": 6.539}, "sites": [["Ba", "1a", 0, 0, 0], ["Ba", "1d", "1/3", "2/3", 0.5], ["As", "2i", "2/3", "1/3", 0.1908], ["N", "2g", 0, 0, 0.4128]], "relaxed_in": "r²SCAN+rVV10", "starting_structure": "a calculated one from the Alexandria database"}, "ground_state": {"method": "r²SCAN+rVV10", "program": "our DFT code", "energy_above_hull_meV_per_atom": 27, "magnetic_order": "none"}, "notes_on_the_results": {"notes": ["The highest energy at which Ba 5p holds most of the states is −12.92 eV, and the next band begins 1.15 eV above that.", "The remaining notes are on the crystal's structure and ground state.", "In r²SCAN+rVV10, a gap as narrow as this crystal's is often half the real one, or less."]}, "run_times": {"this_property": ["Our DFT code, r²SCAN+rVV10 single point with density of states, 2 runs (6 atoms, 245 k-points, 1,296-point k-mesh for the density of states): 10 to 11 s each on 16 vCPUs (AMD EPYC).", "Of these, the runs added for the analysis of the shells (methods run: r²SCAN+rVV10) used 2.9 vCPU-minutes.", "Of these, the runs added for the analysis of the band edges (methods run: r²SCAN+rVV10) used 2.7 vCPU-minutes.", "A calculation may also rest on runs that weren't added for it."]}}